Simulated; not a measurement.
{"property": "local vibrational modes of a defect", "host": "germanium", "formula": "Ge", "defect": "Bi on a site of Ge paired with S on a site of Ge", "symbol": "Bi_Ge–S_Ge", "charge": "+1", "space_group_of_the_host": "Fd-3m", "series": ["Local modes of S on a site of Ge paired with another defect, in germanium", "Local modes of Bi_Ge–S_Ge in germanium, by charge", "Local modes of Bi_Ge–S_Ge(+1) across hosts"], "method": "Every value is calculated by DFT, and not measured, in the plane-wave PAW program VASP 6.6.1, and is in the meta-GGA r²SCAN unless it's under another method's name. The cell has 64 sites, on the measured lattice (at 298 K, doi:10.1107/S0021889875010965), with a shifted 2×2×2 k-mesh, a cutoff of 500 eV and the PAW files Bi_d_GW, Ge_d and S_GW. Its charge has a uniform background, and its forces no correction for that. Each run began with a rough one in PBEsol, from neutral atoms, whose mismatch in charge can set off a BRMIX warning there. The form and spin that it starts from were the lowest at this charge in HSE06, in a search of many sites, shapes and spins in our DFT code, on an earlier build, in which this charge is stable for some Fermi levels. That leaves out states whose carrier spreads into the host's bands. Such a search misses a lower form in about 4% of cases. r²SCAN relaxed that start, and moved the light atom (S#1) by ±0.02 Å along three axes. The other force constants began as the perfect supercell's in r²SCAN, with guessed springs for new bonds. Those that a local mode needs were then calculated, by further moves along it, until at least 95% of it lay along calculated moves. That analysis is by our own code. To compare methods, r²SCAN, the screened hybrid HSE06 and the GGAs PBEsol and RPBE were each set to relax the defect in a cell of 64 sites with one k-point, and to move one light atom there along its stiffest axis. All keep that one lattice. Each method's own would change its values. There is no dispersion term, spin–orbit coupling, temperature or zero-point expansion of the lattice.", "lab_check": "For modes of heavier atoms, r²SCAN passed a check against 45 measured lines in semiconductors, with none in an oxide. It found no mode for one. Its harmonic values of the rest were 2.0% off on average and 9% at worst, and its changes between defects in one host were 8% off, with the right sign in 269 of the 270 that were over 3%. HSE06 was about 2% off, and PBEsol and RPBE 3 to 4% too low. Over both H and heavier atoms, 45 isotope shifts were 4.6% off. Most of the measured lines were read in abstracts, reviews and tables, and no mode in a gap of the host's bands was among them.", "known_error": "No larger cell was tried in this host. In silicon, a cell of this size with this k-mesh mostly gave wavenumbers up to 3% lower than one of 216 sites, and another structure for H beside Pt or Ag. Harder PAW files at 950 eV changed 115 defects' modes by 0.5% on average and 7% at most. Moving every atom changed three defects' by at most 0.2%. A mode near a band's edge can count as local in one cell and not in another, and one can be missed if it's weakly localised, above all in a gap, or if it lies mostly on a displaced neighbour. Under 1,000 cm⁻¹ HSE06's values, which come from its forces, are now and then rough. ", "definitions": "A local mode here lies outside the perfect crystal's phonon bands (over 1% above their top, or in a gap and 2.5% clear of them), and has at least 30% of its kinetic energy on the light atoms and their neighbours. The defect's other atoms may have modes of their own, which are given apart, and only where they were calculated and lie over 2% above the bands. The point group is that of the atoms within about 3 Å of the defect, to 0.05 Å. Modes that it makes degenerate are given as one, at their mean, since the cell's shape and its k-points can split them, and can lower the point group too. Wavenumbers are harmonic unless they're called anharmonic, and are for each element's commonest isotope. Whether a mode shows in infrared absorption or Raman scattering isn't calculated. A light atom's force constants and own wavenumbers are with every other atom held, along its three principal axes, and aren't lines of a spectrum. Its quartiles are those of the wavenumbers among which its kinetic energy along that axis is shared once all atoms move. Inside the host's bands these are rough, since they rest mostly on the perfect crystal's force constants, and are no sharp lines. A small v is a vacancy.", "structure_in_r²SCAN": {"shape": "One S lies between the sites, with 3 Ge at 2.40 Å. One Bi lies 0.36 Å from a 4-fold site of Ge, with 3 Ge at 2.69 Å and 1 S at 3.19 Å. A 4-fold site of Ge is empty, 1.10 Å from the S and 2.09 Å from the Bi. Those two atoms are 3.19 Å apart.", "point_group": "C3v", "atoms_Å": {"S#1": "0.000 0.000 0.000", "Ge#2": "-2.050 -0.884 0.884", "Ge#3": "0.885 2.052 0.885", "Ge#4": "0.885 -0.885 -2.052", "Bi#5": "-1.842 1.843 -1.842"}, "largest_force_left_eV/Å": 0.007}, "electrons_in_r²SCAN": {"net_spin_μB": 0, "least_gap_within_one_spin_at_the_k_point_eV": 0.7, "energies_of_other_net_spins_above_it_unrelaxed_with_64_sites_and_one_k_point_eV": {"2 μB": 0.8}}, "top_of_the_host's_phonon_bands_in_r²SCAN": "297 cm⁻¹, from the force constants of a perfect cell of 216 sites.", "local_modes": "In r²SCAN none was found about S#1, whose motion is shared among the host's own modes, or only weakly localised.", "light_atoms_in_r²SCAN": [{"atom": "S#1", "neighbours_Å": {"Ge#2": 2.402, "Ge#3": 2.404, "Ge#4": 2.404}, "principal_axes": [{"axis": "0.82 0.38 -0.43", "force_constant_eV/Å²": 8.01, "own_wavenumber_cm⁻¹": 261, "quartiles_cm⁻¹": [250, 270, 300]}, {"axis": "-0.03 -0.72 -0.69", "force_constant_eV/Å²": 7.96, "own_wavenumber_cm⁻¹": 260, "quartiles_cm⁻¹": [240, 270, 300]}, {"axis": "0.58 -0.58 0.58", "force_constant_eV/Å²": 3.53, "own_wavenumber_cm⁻¹": 173, "quartiles_cm⁻¹": [170, 170, 170]}]}], "own_wavenumber_of_S#1_along_its_stiffest_axis": {"by_method_with_64_sites_and_one_k_point_cm⁻¹": {"r²SCAN": 265, "HSE06": 273, "PBEsol": 252, "RPBE": 257}, "methods'_range_as_%_of_their_mean": 8.1}, "bonds_by_method_with_64_sites_and_one_k_point_Å": {"mean from S#1 to Ge#2, Ge#3 and Ge#4": {"r²SCAN": 2.402, "HSE06": 2.398, "PBEsol": 2.41, "RPBE": 2.415}}, "host_crystal": {"primitive_cell_Å": ["0.0000 2.8289 -2.8289", "-2.8285 -2.8288 0.0000", "0.0000 2.8289 2.8289"], "supercell_matrices": {"64 sites": [[2, 4, 2], [2, 0, 2], [2, 0, -2]]}}, "run_times": ["r²SCAN relaxation, force constants and local modes, in VASP, in the small cell, on a 2×2×2 k-mesh (64 atoms): 9,852 s on 32 vCPUs (AMD EPYC).", "r²SCAN relaxation and displacements, in VASP, in the small cell (64 atoms): 1,218 s on 16 vCPUs (AMD EPYC).", "HSE06 relaxation and displacements, in VASP, in the small cell (64 atoms): 2,678 s on 32 vCPUs (Intel Xeon).", "PBEsol relaxation and displacements, in VASP, in the small cell (64 atoms): 558 s on 16 vCPUs (Intel Xeon).", "RPBE relaxation and displacements, in VASP, in the small cell (64 atoms): 757 s on 16 vCPUs (AMD EPYC).", "r²SCAN single point at another spin, in VASP, in the small cell (64 atoms): 161 s on 32 vCPUs (Intel Xeon)."]}